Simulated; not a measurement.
{"formula": "OsBr3Cl", "space_group": "Cc", "property": "Bader charges", "method": {"name": "r²SCAN+rVV10, with Bader's analysis of the density", "program": "our DFT code", "known_error": "In our tests on over 100 crystals, our DFT code's and VASP's mean charges of an element differed by 0.01 e in the median, and by about 0.3 e at most, in perchlorates, where our DFT code's match a calculation with all the electrons."}, "notes": ["A Bader charge is not an oxidation state: in a salt it's usually smaller, and in an alloy it also counts how the atoms share the space.", "Our own script averages the atoms' charges, and gives any maximum of the density on a bond between two like atoms of a non-metal or metalloid to those atoms.", "The values leave out spin–orbit coupling.", "The remaining notes are on the crystal's structure and ground state.", "Without a U, the gap in r²SCAN+rVV10 of a compound with moments on an open d shell can be several times too narrow.", "The magnetic orders were compared without spin–orbit coupling, which is strong on Os, and can change which is lowest.", "r²SCAN+rVV10 can choose the wrong magnetic order, or give one to a crystal that really has none."], "caution": "The crystal's structure or ground state is in some doubt; see the notes after the results.", "structure": {"cell": {"a": 7.191, "b": 14.333, "c": 6.245, "beta": 123.47}, "sites": [["Os", "4a", 0, 0.068, 0], ["Br", "4a", 0.2345, 0.0621, 0.478], ["Br", "4a", 0.2506, 0.1815, 1.0008], ["Br", "4a", 0.2717, 0.4365, 0.0167], ["Cl", "4a", 0.2692, 0.3257, 0.495]], "relaxed_in": "r²SCAN+rVV10", "starting_structure": "a calculated one from the Alexandria database"}, "values": {"mean_charges_e": {"Os": 1.16, "Br": -0.27, "Cl": -0.36}, "mean_basin_volumes_Å3": {"Os": 15.1, "Br": 30.1, "Cl": 29.0}}, "ground_state": {"method": "r²SCAN+rVV10", "program": "our DFT code", "energy_above_hull_meV_per_atom": 45, "magnetic_order": "antiferromagnetic"}, "notes_on_the_results": {"notes": ["The remaining notes are on the crystal's structure and ground state.", "In its magnetic order, a distortion shifts atoms by up to 0.01 Å, which is averaged out in the structure that is given.", "By the formula's charges, its Os has four 5d electrons, and in an octahedron spin–orbit coupling usually leaves such an ion with no moment (J = 0). So the real crystal may well have no moments on Os, and no order of them. In our tests K₂OsBr₆ and Ba₂YIrO₆ kept their moments even with the coupling, though both are really non-magnetic (Warzanowski et al., doi:10.1103/PhysRevB.108.125120, 2023; and Hammerath et al., arXiv:1707.06027, 2017)."]}, "run_times": {"this_property": ["Our DFT code, r²SCAN+rVV10 single point with Bader charges (20 atoms, 80 k-points, spin-polarised): 55 s on 16 vCPUs (AMD EPYC)."]}}